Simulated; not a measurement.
{"material": "AlN with Mg on 16.7% of the cation sites and Hf on 16.7% of the cation sites, as a (0001) film at -3% biaxial strain", "wanted": "its permittivity, stiffness and piezoelectric constants", "series": ["AlN with 8 Mg on cation sites and 8 X on cation sites, in a cell of 48 formula units, as a film at -3% strain: the element X changes", "AlN with n Mg on cation sites and n Hf on cation sites, in a cell of 48 formula units, as a film at -3% strain: the number n changes", "AlN with 8 Mg on cation sites and 8 Hf on cation sites, in a cell of 48 formula units, as a film: the strain changes", "AlN with 8 X on cation sites and 8 Hf on cation sites, in a cell of 48 formula units, as a film at -3% strain: the element X changes"], "method": "Plane-wave PAW DFT in our DFT code, at 0 K, in a neutral periodic cell of 48 formula units, Al32Mg8Hf8N48, with a smooth cutoff centred at 570 eV (510 in HSE06). Structures were searched with the learned potential PET-MAD, and relaxed on the forces of r²SCAN+rVV10. The cations are in one fixed quasi-random arrangement. The film is a bulk cell with no surfaces, whose plane is held at this strain from the same composition's stress-free wurtzite phase (positive is tensile). Its height is free. Values in r²SCAN, PBEsol and LDA are each relaxed again in that functional, on its own lattice. Gaps are between the last filled and the first empty level on four k-points that include Γ, after a search for lower electronic states, and HSE06's are on the r²SCAN+rVV10 structures. Optical permittivities and Born charges are by perturbation theory, on k-points that our DFT code refines. The ions' harmonic response, the stiffness and the Berry phases are by finite differences on the k-point (¼, ¼, ¼).", "definitions": "Permittivities are relative and at fixed strain, stiffnesses are at fixed field, and piezoelectric constants are the proper ones. All are those of one domain, with no part from moving walls, hopping defects or a change of phase. Axis 3 is c, from a cation to the anion that it bonds along c, and the tensors are averaged about it. d33f = e33/C33 and e31f = e31 − e33·C13/C33 are a clamped film's, kt² = e33²/(e33² + ε₀·ε33·C33), and the sound speed is the longitudinal one at open circuit. Stiffnesses are the slopes of the stress in the strained state, and C13 is that of σ3. The effective polar frequency is that at which one vibration with all the Born charges' strength would give the ions' part of the permittivity. The shifts are means along axis 3, for a field or a strain along it, and linearity is tested only there. Coordinations are Hoppe's effective ones.", "known_errors": ["Mean errors of r²SCAN+rVV10 against measurements at room temperature, with marks that were set beforehand: undoped wurtzites' stiffness, 5% on 15 values (mark 10%); undoped wurtzites' piezoelectric constants, 17% on 6 values (mark 20%); undoped wurtzites' static permittivity, 8% on 5 values (mark 15%); AlScN's stiffness, 5% on 14 values (mark 10%) and 8% on 6 changes with doping (mark 50%); AlScN's piezoelectric constants e, 10% on 11 values (mark 20%) and 22% on 2 changes with doping (mark 50%); AlScN's piezoelectric constants d, 13% on 7 values (mark 30%); d33 in wurtzite alloys other than AlScN, 57% on 4 values (mark 30%), which misses; their gain in d33, 37% on 6 changes with doping (mark 50%); AlN alloys' coupling, 36% on 7 values (mark 30%) and 65% on 2 changes with doping (mark 50%), which misses; AlN alloys' sound speed, 6% on 5 values (mark 7%) and 20% on 3 changes with doping (mark 50%); AlN alloys' static permittivity, 19% on 8 values (mark 20%); wurtzites' optical permittivity, 12% on 11 values (mark 10%) and 37% on 5 changes with doping (mark 50%), which misses.", "For AlN and its alloys alone, the sizes were off by these amounts: static permittivity −35 to +15% (9 values); constants e −13 to +24% (14 values); constants d −22 to +28% (9 values); coupling −4 to +94% (7 values); stiffness −16 to +14% (19 values); optical permittivity −6 to −3% (3 values).", "Most alloys' measured values are films' or resonators', and laboratories differ by up to about half, so that error may not all be the method's. Strained films, GaN's piezoelectric constants and hosts other than AlN, GaN and ZnO weren't checked against measurements.", "Against denser k-meshes, in three alloys, the semilocal permittivities, stiffnesses and e33 moved by 0.2% at most, and the shears' e by under 2%.", "In 8 polar cells VASP, along our DFT code's patterns of shifts, differed on average by 12.6% in the ions' part of ε33, 1.2% in e33 and 0.3% in C33.", "In 12 nitride alloys, the standard deviation between two or three quasi-random arrangements was 0 to 8% in e33, 1 to 12% in d33f and 0 to 5% in ε33."], "phases": {"wurtzite": {"static_permittivity_33": {"r²SCAN+rVV10": 10.64, "r²SCAN": 10.6, "PBEsol": 11.31, "LDA": 11.18}, "static_permittivity_11": {"r²SCAN+rVV10": 8.71, "r²SCAN": 8.7, "PBEsol": 9.32, "LDA": 9.16}, "optical_permittivity_33": {"r²SCAN+rVV10": 5.0, "r²SCAN": 4.97, "PBEsol": 5.49, "LDA": 5.42}, "optical_permittivity_11": {"r²SCAN+rVV10": 4.77, "r²SCAN": 4.74, "PBEsol": 5.21, "LDA": 5.16}, "e33_C_per_m2": {"r²SCAN+rVV10": 1.51, "r²SCAN": 1.42, "PBEsol": 1.53, "LDA": 1.66}, "e31_C_per_m2": {"r²SCAN+rVV10": -0.76, "r²SCAN": -0.75, "PBEsol": -0.77, "LDA": -0.78}, "e15_C_per_m2": {"r²SCAN+rVV10": -0.53, "r²SCAN": -0.51, "PBEsol": -0.55, "LDA": -0.57}, "d33f_pm_per_V": {"r²SCAN+rVV10": 4.86, "r²SCAN": 4.57, "PBEsol": 5.31, "LDA": 5.57}, "e31f_C_per_m2": {"r²SCAN+rVV10": -1.37, "r²SCAN": -1.31, "PBEsol": -1.41, "LDA": -1.49}, "thickness_coupling_kt2_percent": {"r²SCAN+rVV10": 7.2, "r²SCAN": 6.5, "PBEsol": 7.5, "LDA": 8.5}, "C33_GPa": {"r²SCAN+rVV10": 311, "r²SCAN": 312, "PBEsol": 288, "LDA": 299}, "C11_GPa": {"r²SCAN+rVV10": 344, "r²SCAN": 344, "PBEsol": 319, "LDA": 333}, "C12_GPa": {"r²SCAN+rVV10": 164, "r²SCAN": 162, "PBEsol": 158, "LDA": 165}, "C13_GPa": {"r²SCAN+rVV10": 124, "r²SCAN": 122, "PBEsol": 122, "LDA": 129}, "C44_GPa": {"r²SCAN+rVV10": 80, "r²SCAN": 81, "PBEsol": 72, "LDA": 75}, "sound_speed_along_c_km_per_s": {"r²SCAN+rVV10": 8.23, "r²SCAN": 8.23, "PBEsol": 7.96, "LDA": 8.05}, "gap_eV": {"r²SCAN+rVV10": 2.53, "r²SCAN": 2.55, "PBEsol": 2.11, "LDA": 2.11, "HSE06": 3.29}, "lattice_constants_A": {"r²SCAN+rVV10": [3.139, 5.174], "r²SCAN": [3.142, 5.184], "PBEsol": [3.146, 5.184], "LDA": [3.122, 5.139]}, "what_explains_them_in_r²SCAN+rVV10": {"c_over_a": 1.649, "mean_u": 0.3773, "least_and_most_buckling_of_a_column_A": [0.45, 0.73], "volume_per_cation_site_A3": 22.07, "density_g_per_cm3": 4.949, "by_element": {"Al": {"coordination": 3.9, "bond_A": 1.879, "bader_charge_e": 2.5, "born_charge_11_33_e": [2.59, 2.71], "shift_against_N_pm_per_MV_per_cm": 0.21, "shift_against_N_pm_per_percent_of_strain": 0.66}, "Mg": {"coordination": 3.9, "bond_A": 2.03, "bader_charge_e": 1.69, "born_charge_11_33_e": [1.84, 1.98], "shift_against_N_pm_per_MV_per_cm": 0.24, "shift_against_N_pm_per_percent_of_strain": 1.07}, "Hf": {"coordination": 3.9, "bond_A": 2.021, "bader_charge_e": 2.3, "born_charge_11_33_e": [3.6, 3.81], "shift_against_N_pm_per_MV_per_cm": 0.34, "shift_against_N_pm_per_percent_of_strain": 2.21}, "N": {"coordination": 3.8, "bond_A": 1.917, "bader_charge_e": -2.33, "born_charge_11_33_e": [-2.63, -2.77]}}, "mean_stress_in_the_plane_GPa": -11.0, "effective_polar_frequency_11_33_per_cm": [634, 557], "ions'_part_of_the_permittivity_33": {"linear": 5.64, "between fields of ±1 MV/cm": 5.63}, "with_the_ions_clamped": {"e33_C_per_m2": -0.63, "C33_GPa": 448}, "ions'_part_of_e33_C_per_m2": {"linear": 2.14, "between strains of ±0.5%": 2.14}}}}, "changes": {"from": "AlN with Mg on 16.7% of the cation sites and Hf on 16.7% of the cation sites, as a (0001) film at 0% biaxial strain", "the wurtzite phase's static permittivity along c": {"r²SCAN+rVV10": -1.3, "r²SCAN": -1.3, "PBEsol": -1.48, "LDA": -1.43, "methods_agree_on_the_sign": "yes"}, "the wurtzite phase's e33, in C/m²": {"r²SCAN+rVV10": -0.86, "r²SCAN": -0.86, "PBEsol": -0.92, "LDA": -0.92, "methods_agree_on_the_sign": "yes"}, "the wurtzite phase's d33 with its plane clamped, in pm/V": {"r²SCAN+rVV10": -5.36, "r²SCAN": -5.18, "PBEsol": -6.42, "LDA": -6.39, "methods_agree_on_the_sign": "yes"}, "the wurtzite phase's thickness coupling kt², in %": {"r²SCAN+rVV10": -11.4, "r²SCAN": -10.9, "PBEsol": -12.8, "LDA": -13.2, "methods_agree_on_the_sign": "yes"}, "the wurtzite phase's C33, in GPa": {"r²SCAN+rVV10": 79, "r²SCAN": 78, "PBEsol": 79, "LDA": 83, "methods_agree_on_the_sign": "yes"}}, "r²SCAN+rVV10_structure_of_the_wurtzite_phase": {"cell_A": [[9.416, 0.0, 0.0], [0.0, 10.873, 0.0], [0.0, 0.0, 10.349]], "fractional_positions": {"Al": "0.9941 0.0090 0.9956; 0.1673 0.2422 0.9991; 0.0028 0.1612 0.2469; 0.9948 0.0068 0.5006; 0.1611 0.2488 0.5025; 0.9994 0.1680 0.7477; 0.1657 0.4101 0.7471; 0.9960 0.6733 0.2617; 0.1617 0.9296 0.2514; 0.9965 0.4978 0.5155; 0.9891 0.6669 0.7476; 0.1647 0.9290 0.7506; 0.3289 0.1660 0.2550; 0.5033 0.4057 0.2520; 0.5069 0.2450 0.5003; 0.3358 0.4936 0.0030; 0.5045 0.7533 0.9895; 0.5039 0.9273 0.2554; 0.5121 0.7578 0.5085; 0.4994 0.9145 0.7461; 0.8315 0.2406 0.9904; 0.6689 0.1572 0.2553; 0.6699 0.9980 0.5005; 0.8337 0.2443 0.5066; 0.6674 0.1618 0.7401; 0.8276 0.4115 0.7455; 0.6601 0.5007 0.9899; 0.8351 0.9238 0.2541; 0.6729 0.4996 0.5129; 0.8320 0.7560 0.5077; 0.6682 0.6683 0.7500; 0.8354 0.9211 0.7496", "Mg": "0.1677 0.4062 0.2529; 0.3397 0.0000 0.0009; 0.3390 0.0074 0.4941; 0.3336 0.1614 0.7392; 0.5026 0.4124 0.7477; 0.3398 0.6679 0.7616; 0.6688 0.9935 0.9943; 0.8226 0.7596 0.9960", "Hf": "0.9968 0.4933 0.9932; 0.1532 0.7623 0.9892; 0.1694 0.7607 0.5140; 0.5031 0.2458 0.9984; 0.3328 0.6706 0.2322; 0.3369 0.4924 0.4997; 0.8348 0.4079 0.2568; 0.6686 0.6698 0.2512", "N": "0.9969 0.0014 0.1847; 0.1636 0.2369 0.1818; 0.9962 0.1692 0.4329; 0.1512 0.4165 0.4479; 0.9986 0.0052 0.6828; 0.1526 0.2532 0.6824; 0.9999 0.1732 0.9344; 0.1772 0.4098 0.9363; 0.9972 0.5128 0.1920; 0.1494 0.7612 0.1937; 0.9947 0.6629 0.4469; 0.1506 0.9240 0.4315; 0.9967 0.4989 0.6999; 0.1529 0.7563 0.7107; 0.9883 0.6618 0.9275; 0.1564 0.9340 0.9320; 0.3338 0.9997 0.2068; 0.5043 0.2428 0.2008; 0.3317 0.1889 0.4351; 0.5227 0.4127 0.4337; 0.3319 0.9821 0.6859; 0.5131 0.2432 0.6765; 0.3276 0.1725 0.9380; 0.4974 0.4230 0.9454; 0.3457 0.4904 0.1905; 0.5055 0.7661 0.1779; 0.3463 0.6742 0.4343; 0.5162 0.9104 0.4340; 0.3211 0.4973 0.6885; 0.5117 0.7501 0.6847; 0.3339 0.6624 0.9719; 0.4997 0.9049 0.9255; 0.6698 0.9990 0.1973; 0.8332 0.2376 0.1797; 0.6733 0.1643 0.4375; 0.8350 0.4146 0.4542; 0.6695 0.9971 0.6834; 0.8343 0.2481 0.6875; 0.6753 0.1668 0.9224; 0.8179 0.4072 0.9350; 0.6623 0.4925 0.1804; 0.8417 0.7579 0.1999; 0.6722 0.6641 0.4483; 0.8365 0.9170 0.4403; 0.6782 0.5066 0.6895; 0.8325 0.7535 0.6889; 0.6570 0.6597 0.9358; 0.8482 0.9243 0.9269"}}, "run_times": ["one phase's search with PET-MAD, and its r²SCAN+rVV10 relaxations in our DFT code, 2 runs (96 atoms): 214 to 272 s each on 8 vCPUs (AMD EPYC).", "one phase's r²SCAN+rVV10 relaxations in our DFT code as a clamped film, with starts and steps from PET-MAD (96 atoms): 110 s on 8 vCPUs (AMD EPYC).", "r²SCAN+rVV10 relaxations and responses to fields and strains, for 1 phase, in our DFT code (96 atoms): 812 s on 16 vCPUs (AMD EPYC).", "the phases relaxed again in r²SCAN, in our DFT code, with steps from PET-MAD (96 atoms): 75 s on 8 vCPUs (AMD EPYC).", "r²SCAN relaxations and responses to fields and strains, for 1 phase, in our DFT code (96 atoms): 471 s on 16 vCPUs (AMD EPYC).", "the phases relaxed again in PBEsol, in our DFT code, with steps from PET-MAD (96 atoms): 49 s on 8 vCPUs (AMD EPYC).", "PBEsol relaxations and responses to fields and strains, for 1 phase, in our DFT code (96 atoms): 901 s on 16 vCPUs (Intel Xeon).", "the phases relaxed again in LDA, in our DFT code, with steps from PET-MAD (96 atoms): 57 s on 8 vCPUs (AMD EPYC).", "LDA relaxations and responses to fields and strains, for 1 phase, in our DFT code (96 atoms): 352 s on 16 vCPUs (AMD EPYC).", "HSE06 single points in our DFT code, with a search for lower electronic states (96 atoms): 12 s on one H100."]}